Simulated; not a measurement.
{"formula": "CsK3Na2Sb2", "space_group": "P3m1", "property": "relaxed structure and formation energy", "method": {"name": "r²SCAN+rVV10", "program": "dft"}, "notes": ["A learned potential took the relaxation's first steps, and DFT finished it. No distortion of lower symmetry was looked for, except any that an order of spins or orbitals brings, so the crystal may be unstable against one.", "The values with spin–orbit coupling rest on a further run, with no atom moved. All the others leave it out.", "The hull is built from a list of measured and predicted phases of these elements, in the same method. Most of those were relaxed by a learned potential and then loosely by DFT, which in a few left the potential's cell as it was.", "A label such as K1 counts that element's sites, in the structure's order.", "The formation energy is relative to bcc Cs, bcc K, bcc Na and rhombohedral Sb.", "Our list of phases has no other structure of this formula, so none was compared.", "Without spin–orbit coupling, a narrow gap in r²SCAN+rVV10 of a compound of Sb, Te, Hg or Tl can be too wide as well as too narrow.", "With spin–orbit coupling a gap in r²SCAN+rVV10 is usually too narrow, so it needn't be nearer the real one than the gap without."], "values": {"formation_energy_eV_per_atom": -0.567, "energy_above_hull_meV_per_atom": 25, "cohesive_energy_eV_per_atom": 1.99, "band_gap_eV": 0.8, "gap_is_direct": true, "least_direct_gap_eV": 0.8, "density_g_per_cm3": 2.87, "volume_Å3_per_atom": 39.01, "magnetic_order": "none", "formation_energy_with_spin_orbit_eV_per_atom": -0.568, "band_gap_with_spin_orbit_eV": 0.65, "least_direct_gap_with_spin_orbit_eV": 0.65, "dimensions_of_bonding": 3, "is_polar": true, "nearest_neighbours_Å": {"Na–Sb": 3.25, "K–Sb": 3.63, "K–K": 3.64, "K–Na": 3.64, "Cs–K": 3.78}, "neighbours": {"Cs": "4 K (1 at 3.78 and 3 at 3.86 Å), 4 Sb (3 at 3.83 and 1 at 3.93 Å) and 3 Na at 3.88 Å", "K1": "3 Na at 3.64 Å, 4 Sb at 3.68 Å, 3 K at 3.76 Å and 1 Cs at 3.78 Å", "K2": "4 Sb (1 at 3.63 and 3 at 3.71 Å), 4 K (1 at 3.64 and 3 at 3.76 Å) and 3 Na at 3.69 Å", "K3": "1 K at 3.64 Å, 4 Sb (3 at 3.73 and 1 at 4.13 Å), 3 Na at 3.75 Å and 3 Cs at 3.86 Å", "Na1": "3 Sb at 3.25 Å, 3 K at 3.64 Å and 3 Cs at 3.88 Å", "Na2": "3 Sb at 3.25 Å and 6 K (3 at 3.69 and 3 at 3.75 Å)", "Sb1": "3 Na at 3.25 Å, 7 K (1 at 3.68, 3 at 3.71 and 3 at 3.73 Å) and 1 Cs at 3.93 Å", "Sb2": "3 Na at 3.25 Å, 5 K (1 at 3.63, 3 at 3.68 and 1 at 4.13 Å) and 3 Cs at 3.83 Å"}, "lowest_mixture_of_other_formulas": [{"formula": "CsK2Sb", "space_group": "Fm-3m", "share_of_atoms": 0.5, "formation_energy_eV_per_atom": -0.595, "structure_is_from": "the Materials Project"}, {"formula": "KNa2Sb", "space_group": "Fm-3m", "share_of_atoms": 0.5, "formation_energy_eV_per_atom": -0.589, "structure_is_from": "the Materials Project"}], "energy_above_that_mixture_meV_per_atom": 25}, "structure": {"cell": {"a": 5.624, "c": 11.394}, "sites": [["Cs", "1a", 0, 0, 0], ["K", "1a", 0, 0, 0.3316], ["K", "1b", "1/3", "2/3", 0.4974], ["K", "1b", "1/3", "2/3", 0.8169], ["Na", "1c", "2/3", "1/3", 0.1867], ["Na", "1c", "2/3", "1/3", 0.6515], ["Sb", "1a", 0, 0, 0.6549], ["Sb", "1b", "1/3", "2/3", 0.1791]], "relaxed_in": "r²SCAN+rVV10", "before_relaxation": {"source": "a calculated one from the Open Quantum Materials Database", "space_group": "P3m1", "cell": {"a": 5.657, "c": 11.515}, "sites": [["Cs", "1a", 0, 0, 0], ["K", "1a", 0, 0, 0.3325], ["K", "1b", "1/3", "2/3", 0.4988], ["K", "1b", "1/3", "2/3", 0.818], ["Na", "1c", "2/3", "1/3", 0.1823], ["Na", "1c", "2/3", "1/3", 0.6573], ["Sb", "1a", 0, 0, 0.6575], ["Sb", "1b", "1/3", "2/3", 0.177]]}}, "notes_on_the_results": {"notes": ["No moments survive from a start with parallel spins.", "The band gap is direct, at Γ."], "on_the_method": {"known_error": "On compounds with a large volume per atom in our tests, it missed measured formation enthalpies by 0.06 eV per atom and volumes by 1.7% on average. Its competing phases and elements may have used any of our builds. Put on one zero, their energies agreed within 0.13 meV per atom in nine of ten, but about one magnetic run in fifty ended in another state."}}, "run_times": {"relaxation_and_ground_state": ["The learned potential PET-MAD, first guess at the structure, which DFT may not use (8 atoms): 12 s on 4 vCPUs (AMD EPYC).", "r²SCAN+rVV10 single point, 2 runs (8 atoms): 14 s (75 k-points) and 21 s (36 k-points, spin-polarised) on 4 vCPUs (Intel Xeon).", "r²SCAN+rVV10 relaxation, 2 runs (8 atoms): 15 s (196 k-points, 3 steps) and 17 s (75 k-points, 6 steps) on 16 vCPUs (Intel Xeon).", "r²SCAN+rVV10 single point with band energies (8 atoms, 108 k-points, bands at 68 k-points): 14 s on 16 vCPUs (Intel Xeon).", "r²SCAN+rVV10 single point with band energies (8 atoms, 108 k-points, bands at 3 k-points): 18 s on 4 vCPUs (Intel Xeon).", "r²SCAN+rVV10+SOC single point with band energies, 2 runs (8 atoms, 75 k-points): 13 s (bands at 8 k-points) and 20 s (with a search for the band edges over many further k-points) on 16 vCPUs (Intel Xeon).", "Together these used 25 vCPU-minutes."]}}